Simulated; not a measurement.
{"material": "amorphous Lu₀.₈Al₀.₂O₁.₅ on GaN", "family": "amorphous insulators on GaN and silicon carbide", "design": {"channel": "GaN", "host": "Lu", "guest": "Al", "share": 0.2, "nitrogen": 0}, "what": "one periodic stack of amorphous Lu₀.₈Al₀.₂O₁.₅ and GaN(0001), with two interfaces", "formula": "Al9Ga120Lu35H18N120O75", "method": "Quenched from the melt with the learned potential PET-MAD, and partly relaxed in r²SCAN with the channel's inner planes held. The barriers use this stack's line-up, HSE06 edges for the channel, and dielectric-dependent PBE0 edges for the vibrating glass. The channel is two mirrored halves, whose backs are capped with hydrogen and face each other across a gap.", "check_against_measurements": {"summary": "Barriers for holes were compared with 18 photoemission values from three groups, mostly of simple oxides on GaN. A change of insulator within one group's values was 0.63 eV off, against 1.03 eV for predicting no change, but among the metal oxides alone it was hardly better than predicting no change. Barriers for electrons failed the same check (1.6 eV off, no better than no change), and oxynitrides, the interface's own dipole and the other properties are unchecked.", "properties": {"barrier for holes": {"bar": "missed, with an error in a change of 0.63 eV, where 0.5 was allowed and predicting no change gives 1.03", "least_change_taken_as_resolved": "0.65 eV"}}, "failed": {"barrier for electrons": "an error in a change of 1.63 eV, against a bar of 0.50 and 1.60 for predicting no change"}}, "known_limit": "Against 12 measured cases on GaN and SiC, ten of this method's conduction edges were within about 0.8 eV, as often high as low. MgO's was about 3 eV too low, and that of an oxide of Al and Ti 1.5 eV too high. So a change in the barrier for electrons between insulators was no better than predicting none.", "caveats": ["By our own rule, a cell is partly crystallised if its cations' strongest Bragg peak is over half a perfect crystal's. Glassy ones have 0.15 to 0.4 of it, and some lie between.", "The hybrid's gaps of these glasses can miss those of real films by about 2 eV either way. Silica's is 9.9 eV against a measured 8.9 (Afanas'ev and Stesmans, 2000), and MgO's barriers on GaN are 2.3 eV for holes and 0.1 for electrons, against a measured 1.2 and 2.8 (Supardan and colleagues, 2019)."], "quench_ps": 13.8, "partly_crystallised": false, "strongest_bragg_peak_of_the_cations": 0.38, "barriers_ev": {"electrons": 1.125, "holes": 1.452}, "r2scan_gap_at_one_k_point_ev": 2.419, "largest_force_left_ev_angstrom": 0.077, "structure_from_learned_potential": {"lattice_angstrom": [[9.567, 5.524, 0.0], [-9.567, 5.524, 0.0], [0.0, 0.0, 45.374]], "sites_fractional": [["Ga", 0.9973, 0.5027, 0.6183], ["Ga", 0.165, 0.8372, 0.6179], ["Ga", 0.995, 0.9958, 0.618], ["Ga", 0.1608, 0.334, 0.6177], ["Ga", 0.3328, 0.6717, 0.6201], ["Ga", 0.3294, 0.1673, 0.6187], ["Ga", 0.4901, 0.4955, 0.617], ["Ga", 0.6616, 0.8351, 0.6193], ["Ga", 0.4977, 0.0033, 0.6183], ["Ga", 0.669, 0.3348, 0.6161], ["Ga", 0.8247, 0.6661, 0.6174], ["Ga", 0.8284, 0.1628, 0.6194], ["N", 0.1648, 0.6688, 0.605], ["N", 0.331, 0.0031, 0.6041], ["N", 0.1622, 0.1659, 0.6047], ["N", 0.3263, 0.5023, 0.6041], ["N", 0.4977, 0.8364, 0.6045], ["N", 0.498, 0.3324, 0.604], ["N", 0.657, 0.6663, 0.6043], ["N", 0.8296, 0.9977, 0.6044], ["N", 0.6663, 0.1659, 0.6036], ["N", 0.8335, 0.5037, 0.6034], ["N", 0.9953, 0.8302, 0.6037], ["N", 0.994, 0.3335, 0.6049], ["Ga", 0.1668, 0.6669, 0.5616], ["Ga", 0.3334, 0.0006, 0.5611], ["Ga", 0.1662, 0.1664, 0.5613], ["Ga", 0.3323, 0.5009, 0.5611], ["Ga", 0.4998, 0.8335, 0.5615], ["Ga", 0.4996, 0.333, 0.5609], ["Ga", 0.6654, 0.6671, 0.5611], ["Ga", 0.8326, 0.9996, 0.5614], ["Ga", 0.6669, 0.166, 0.5609], ["Ga", 0.834, 0.5008, 0.5607], ["Ga", 0.9996, 0.8328, 0.5609], ["Ga", 0.9988, 0.3331, 0.5614], ["N", 0.0, 0.5, 0.547], ["N", 0.1667, 0.8333, 0.547], ["N", 0.0, 0.0, 0.547], ["N", 0.1667, 0.3333, 0.547], ["N", 0.3333, 0.6667, 0.547], ["N", 0.3333, 0.1667, 0.547], ["N", 0.5, 0.5, 0.547], ["N", 0.6667, 0.8333, 0.547], ["N", 0.5, 0.0, 0.547], ["N", 0.6667, 0.3333, 0.547], ["N", 0.8333, 0.6667, 0.547], ["N", 0.8333, 0.1667, 0.547], ["Ga", 0.0, 0.5, 0.5039], ["Ga", 0.1667, 0.8333, 0.5039], ["Ga", 0.0, 0.0, 0.5039], ["Ga", 0.1667, 0.3333, 0.5039], ["Ga", 0.3333, 0.6667, 0.5039], ["Ga", 0.3333, 0.1667, 0.5039], ["Ga", 0.5, 0.5, 0.5039], ["Ga", 0.6667, 0.8333, 0.5039], ["Ga", 0.5, 0.0, 0.5039], ["Ga", 0.6667, 0.3333, 0.5039], ["Ga", 0.8333, 0.6667, 0.5039], ["Ga", 0.8333, 0.1667, 0.5039], ["N", 0.1667, 0.6667, 0.4898], ["N", 0.3333, 1.0, 0.4898], ["N", 0.1667, 0.1667, 0.4898], ["N", 0.3333, 0.5, 0.4898], ["N", 0.5, 0.8333, 0.4898], ["N", 0.5, 0.3333, 0.4898], ["N", 0.6667, 0.6667, 0.4898], ["N", 0.8333, 1.0, 0.4898], ["N", 0.6667, 0.1667, 0.4898], ["N", 0.8333, 0.5, 0.4898], ["N", 0.0, 0.8333, 0.4898], ["N", 1.0, 0.3333, 0.4898], ["Ga", 0.1667, 0.6667, 0.4466], ["Ga", 0.3333, 1.0, 0.4466], ["Ga", 0.1667, 0.1667, 0.4466], ["Ga", 0.3333, 0.5, 0.4466], ["Ga", 0.5, 0.8333, 0.4466], ["Ga", 0.5, 0.3333, 0.4466], ["Ga", 0.6667, 0.6667, 0.4466], ["Ga", 0.8333, 1.0, 0.4466], ["Ga", 0.6667, 0.1667, 0.4466], ["Ga", 0.8333, 0.5, 0.4466], ["Ga", 0.0, 0.8333, 0.4466], ["Ga", 1.0, 0.3333, 0.4466], ["N", 0.0, 0.5, 0.4325], ["N", 0.1667, 0.8333, 0.4325], ["N", 0.0, 0.0, 0.4325], ["N", 0.1667, 0.3333, 0.4325], ["N", 0.3333, 0.6667, 0.4325], ["N", 0.3333, 0.1667, 0.4325], ["N", 0.5, 0.5, 0.4325], ["N", 0.6667, 0.8333, 0.4325], ["N", 0.5, 0.0, 0.4325], ["N", 0.6667, 0.3333, 0.4325], ["N", 0.8333, 0.6667, 0.4325], ["N", 0.8333, 0.1667, 0.4325], ["Ga", 0.0, 0.5, 0.3894], ["Ga", 0.1667, 0.8333, 0.3894], ["Ga", 0.0, 0.0, 0.3894], ["Ga", 0.1667, 0.3333, 0.3894], ["Ga", 0.3333, 0.6667, 0.3894], ["Ga", 0.3333, 0.1667, 0.3894], ["Ga", 0.5, 0.5, 0.3894], ["Ga", 0.6667, 0.8333, 0.3894], ["Ga", 0.5, 0.0, 0.3894], ["Ga", 0.6667, 0.3333, 0.3894], ["Ga", 0.8333, 0.6667, 0.3894], ["Ga", 0.8333, 0.1667, 0.3894], ["N", 0.1667, 0.6667, 0.3753], ["N", 0.3333, 1.0, 0.3753], ["N", 0.1667, 0.1667, 0.3753], ["N", 0.3333, 0.5, 0.3753], ["N", 0.5, 0.8333, 0.3753], ["N", 0.5, 0.3333, 0.3753], ["N", 0.6667, 0.6667, 0.3753], ["N", 0.8333, 1.0, 0.3753], ["N", 0.6667, 0.1667, 0.3753], ["N", 0.8333, 0.5, 0.3753], ["N", 0.0, 0.8333, 0.3753], ["N", 1.0, 0.3333, 0.3753], ["H", 0.3333, 1.0, 0.3528], ["H", 0.1667, 0.1667, 0.3528], ["H", 0.3333, 0.5, 0.3528], ["H", 0.5, 0.8333, 0.3528], ["H", 0.6667, 0.6667, 0.3528], ["H", 0.6667, 0.1667, 0.3528], ["H", 0.8333, 0.5, 0.3528], ["H", 0.0, 0.8333, 0.3528], ["H", 1.0, 0.3333, 0.3528], ["Ga", 0.0035, 0.5008, 0.0004], ["Ga", 0.1713, 0.8317, 0.0015], ["Ga", 0.0034, 0.0125, 0.0001], ["Ga", 0.1775, 0.343, 0.9986], ["Ga", 0.3371, 0.671, 0.0012], ["Ga", 0.3344, 0.1682, 0.999], ["Ga", 0.5018, 0.5, 0.9991], ["Ga", 0.669, 0.8336, 0.9982], ["Ga", 0.5024, 0.0045, 0.9984], ["Ga", 0.6649, 0.3333, 0.9984], ["Ga", 0.8386, 0.6709, 0.0084], ["Ga", 0.8378, 0.1704, 0.9976], ["N", 0.1672, 0.6656, 0.0156], ["N", 0.3352, 0.0011, 0.0141], ["N", 0.173, 0.1747, 0.0145], ["N", 0.3409, 0.5064, 0.0146], ["N", 0.5046, 0.8384, 0.0135], ["N", 0.501, 0.3341, 0.0137], ["N", 0.6695, 0.6681, 0.0143], ["N", 0.8329, 0.0021, 0.0135], ["N", 0.6715, 0.171, 0.0132], ["N", 0.8346, 0.5003, 0.0139], ["N", 0.0052, 0.8412, 0.0137], ["N", 0.0045, 0.3349, 0.0132], ["Ga", 0.1669, 0.6662, 0.0579], ["Ga", 0.3348, 0.0011, 0.057], ["Ga", 0.1685, 0.1687, 0.0571], ["Ga", 0.3338, 0.5003, 0.0572], ["Ga", 0.5008, 0.8347, 0.0567], ["Ga", 0.4999, 0.3332, 0.0567], ["Ga", 0.6645, 0.6669, 0.0579], ["Ga", 0.8328, 0.0006, 0.0566], ["Ga", 0.6676, 0.1668, 0.0564], ["Ga", 0.8331, 0.4974, 0.0579], ["Ga", 0.003, 0.8369, 0.0581], ["Ga", 0.0007, 0.3325, 0.0565], ["N", 0.0, 0.5, 0.0713], ["N", 0.1667, 0.8333, 0.0713], ["N", 0.0, 0.0, 0.0713], ["N", 0.1667, 0.3333, 0.0713], ["N", 0.3333, 0.6667, 0.0713], ["N", 0.3333, 0.1667, 0.0713], ["N", 0.5, 0.5, 0.0713], ["N", 0.6667, 0.8333, 0.0713], ["N", 0.5, 0.0, 0.0713], ["N", 0.6667, 0.3333, 0.0713], ["N", 0.8333, 0.6667, 0.0713], ["N", 0.8333, 0.1667, 0.0713], ["Ga", 0.0, 0.5, 0.1145], ["Ga", 0.1667, 0.8333, 0.1145], ["Ga", 0.0, 0.0, 0.1145], ["Ga", 0.1667, 0.3333, 0.1145], ["Ga", 0.3333, 0.6667, 0.1145], ["Ga", 0.3333, 0.1667, 0.1145], ["Ga", 0.5, 0.5, 0.1145], ["Ga", 0.6667, 0.8333, 0.1145], ["Ga", 0.5, 0.0, 0.1145], ["Ga", 0.6667, 0.3333, 0.1145], ["Ga", 0.8333, 0.6667, 0.1145], ["Ga", 0.8333, 0.1667, 0.1145], ["N", 0.1667, 0.6667, 0.1286], ["N", 0.3333, 1.0, 0.1286], ["N", 0.1667, 0.1667, 0.1286], ["N", 0.3333, 0.5, 0.1286], ["N", 0.5, 0.8333, 0.1286], ["N", 0.5, 0.3333, 0.1286], ["N", 0.6667, 0.6667, 0.1286], ["N", 0.8333, 1.0, 0.1286], ["N", 0.6667, 0.1667, 0.1286], ["N", 0.8333, 0.5, 0.1286], ["N", 0.0, 0.8333, 0.1286], ["N", 1.0, 0.3333, 0.1286], ["Ga", 0.1667, 0.6667, 0.1717], ["Ga", 0.3333, 1.0, 0.1717], ["Ga", 0.1667, 0.1667, 0.1717], ["Ga", 0.3333, 0.5, 0.1717], ["Ga", 0.5, 0.8333, 0.1717], ["Ga", 0.5, 0.3333, 0.1717], ["Ga", 0.6667, 0.6667, 0.1717], ["Ga", 0.8333, 1.0, 0.1717], ["Ga", 0.6667, 0.1667, 0.1717], ["Ga", 0.8333, 0.5, 0.1717], ["Ga", 0.0, 0.8333, 0.1717], ["Ga", 1.0, 0.3333, 0.1717], ["N", 0.0, 0.5, 0.1858], ["N", 0.1667, 0.8333, 0.1858], ["N", 0.0, 0.0, 0.1858], ["N", 0.1667, 0.3333, 0.1858], ["N", 0.3333, 0.6667, 0.1858], ["N", 0.3333, 0.1667, 0.1858], ["N", 0.5, 0.5, 0.1858], ["N", 0.6667, 0.8333, 0.1858], ["N", 0.5, 0.0, 0.1858], ["N", 0.6667, 0.3333, 0.1858], ["N", 0.8333, 0.6667, 0.1858], ["N", 0.8333, 0.1667, 0.1858], ["Ga", 0.0, 0.5, 0.229], ["Ga", 0.1667, 0.8333, 0.229], ["Ga", 0.0, 0.0, 0.229], ["Ga", 0.1667, 0.3333, 0.229], ["Ga", 0.3333, 0.6667, 0.229], ["Ga", 0.3333, 0.1667, 0.229], ["Ga", 0.5, 0.5, 0.229], ["Ga", 0.6667, 0.8333, 0.229], ["Ga", 0.5, 0.0, 0.229], ["Ga", 0.6667, 0.3333, 0.229], ["Ga", 0.8333, 0.6667, 0.229], ["Ga", 0.8333, 0.1667, 0.229], ["N", 0.1667, 0.6667, 0.2431], ["N", 0.3333, 1.0, 0.2431], ["N", 0.1667, 0.1667, 0.2431], ["N", 0.3333, 0.5, 0.2431], ["N", 0.5, 0.8333, 0.2431], ["N", 0.5, 0.3333, 0.2431], ["N", 0.6667, 0.6667, 0.2431], ["N", 0.8333, 1.0, 0.2431], ["N", 0.6667, 0.1667, 0.2431], ["N", 0.8333, 0.5, 0.2431], ["N", 0.0, 0.8333, 0.2431], ["N", 1.0, 0.3333, 0.2431], ["H", 0.3333, 1.0, 0.2655], ["H", 0.1667, 0.1667, 0.2655], ["H", 0.3333, 0.5, 0.2655], ["H", 0.5, 0.8333, 0.2655], ["H", 0.6667, 0.6667, 0.2655], ["H", 0.6667, 0.1667, 0.2655], ["H", 0.8333, 0.5, 0.2655], ["H", 0.0, 0.8333, 0.2655], ["H", 1.0, 0.3333, 0.2655], ["O", 0.5884, 0.567, 0.7586], ["Lu", 0.8417, 0.9811, 0.689], ["O", 0.7699, 0.4944, 0.8208], ["O", 0.1021, 0.0798, 0.9029], ["O", 0.3993, 0.1379, 0.818], ["O", 0.165, 0.5665, 0.8012], ["O", 0.9123, 0.3911, 0.7761], ["O", 0.998, 0.5056, 0.6606], ["O", 0.8371, 0.3446, 0.7146], ["O", 0.0522, 0.9705, 0.7137], ["O", 0.0736, 0.7333, 0.7704], ["O", 0.0203, 0.5861, 0.8548], ["O", 0.3195, 0.8285, 0.7176], ["Lu", 0.4983, 0.1782, 0.9292], ["Lu", 0.602, 0.2955, 0.8068], ["Lu", 0.3882, 0.5667, 0.9319], ["O", 0.4684, 0.6592, 0.714], ["O", 0.6522, 0.835, 0.6612], ["Lu", 0.295, 0.2546, 0.8051], ["O", 0.3335, 0.1892, 0.6604], ["O", 0.5179, 0.5159, 0.959], ["Lu", 0.71, 0.6275, 0.9342], ["O", 0.8059, 0.9849, 0.8975], ["O", 0.3314, 0.1465, 0.9587], ["Lu", 0.1094, 0.1534, 0.7404], ["Lu", 0.2796, 0.0842, 0.8682], ["Lu", 0.6108, 0.6387, 0.6819], ["Lu", 0.1904, 0.9212, 0.8041], ["O", 0.7842, 0.6441, 0.657], ["O", 0.2847, 0.9023, 0.845], ["O", 0.6059, 0.4372, 0.7038], ["Lu", 0.0406, 0.3268, 0.7993], ["Al", 0.8119, 0.9654, 0.7939], ["O", 0.922, 0.1245, 0.7765], ["Al", 0.9353, 0.4711, 0.7418], ["O", 0.2111, 0.3307, 0.7714], ["O", 0.9397, 0.8397, 0.8727], ["Lu", 0.5033, 0.9445, 0.8141], ["O", 0.2227, 0.0776, 0.7694], ["Lu", 0.6897, 0.6236, 0.8053], ["O", 0.8522, 0.1801, 0.9564], ["Lu", 0.8059, 0.1575, 0.8728], ["O", 0.5729, 0.6217, 0.9017], ["Al", 0.9298, 0.93, 0.9031], ["O", 0.1045, 0.5412, 0.7257], ["O", 0.5016, 0.0259, 0.6586], ["Lu", 0.9857, 0.3216, 0.6839], ["Lu", 0.4264, 0.0852, 0.7554], ["O", 0.6794, 0.1757, 0.9075], ["Lu", 0.937, 0.7793, 0.7411], ["O", 0.5018, 0.8253, 0.9038], ["Lu", 0.4531, 0.4627, 0.8666], ["Lu", 0.8179, 0.5095, 0.684], ["O", 0.9491, 0.1693, 0.7168], ["Lu", 0.5196, 0.203, 0.6809], ["O", 0.553, 0.1181, 0.7192], ["O", 0.2787, 0.3105, 0.7122], ["O", 0.4257, 0.7228, 0.839], ["O", 0.1826, 0.6428, 0.9077], ["Al", 0.3044, 0.3247, 0.6735], ["O", 0.7882, 0.5151, 0.9072], ["O", 0.8315, 0.9505, 0.8316], ["O", 0.3477, 0.8978, 0.7809], ["Lu", 0.6256, 0.7812, 0.7479], ["Lu", 0.1513, 0.9723, 0.9395], ["O", 0.498, 0.423, 0.8159], ["Al", 0.0518, 0.8809, 0.6804], ["O", 0.3394, 0.7044, 0.6602], ["O", 0.9131, 0.8122, 0.9303], ["O", 0.993, 0.7161, 0.6998], ["O", 0.9612, 0.7738, 0.8189], ["O", 0.399, 0.6418, 0.7756], ["Lu", 0.7524, 0.1514, 0.7437], ["O", 0.6733, 0.9584, 0.7204], ["O", 0.1584, 0.3281, 0.659], ["Lu", 0.1703, 0.6879, 0.6855], ["O", 0.5172, 0.026, 0.9581], ["Lu", 0.8518, 0.6169, 0.8665], ["O", 0.1679, 0.8538, 0.6587], ["O", 0.2601, 0.4218, 0.8303], ["O", 0.6647, 0.652, 0.8491], ["O", 0.1315, 0.0617, 0.8314], ["Lu", 0.4961, 0.8776, 0.6891], ["Al", 0.1626, 0.6593, 0.9459], ["Lu", 0.6257, 0.8134, 0.8679], ["O", 0.9719, 0.3184, 0.9024], ["O", 0.7681, 0.7741, 0.714], ["Al", 0.9641, 0.9142, 0.8382], ["O", 0.2819, 0.4458, 0.8934], ["Al", 0.3286, 0.59, 0.8125], ["O", 0.9803, 0.9601, 0.6581], ["Lu", 0.8373, 0.3686, 0.9305], ["O", 0.3137, 0.9881, 0.9059], ["O", 0.8433, 0.148, 0.6599], ["Lu", 0.3748, 0.4831, 0.7431], ["Lu", 0.3287, 0.8227, 0.884], ["O", 0.4428, 0.2766, 0.882], ["O", 0.5309, 0.3088, 0.7632], ["O", 0.3158, 0.672, 0.961], ["Lu", 0.2491, 0.7072, 0.7571], ["O", 0.6203, 0.0055, 0.8527], ["O", 0.0068, 0.5149, 0.9595], ["Lu", 0.1132, 0.4625, 0.8716], ["O", 0.2079, 0.377, 0.9585], ["O", 0.6662, 0.8173, 0.9582], ["Al", 0.6381, 0.4546, 0.7416], ["O", 0.0337, 0.0556, 0.9611], ["Lu", 0.0563, 0.2226, 0.933], ["Lu", 0.9844, 0.5857, 0.8084], ["O", 0.8225, 0.5446, 0.7443], ["O", 0.1589, 0.8052, 0.9609], ["O", 0.6136, 0.1334, 0.7825], ["O", 0.8187, 0.8253, 0.7752], ["O", 0.6649, 0.3417, 0.9579], ["O", 0.9539, 0.2983, 0.8414], ["Lu", 0.6545, 0.9785, 0.9346], ["O", 0.4496, 0.4721, 0.6574], ["O", 0.6916, 0.3359, 0.6562], ["O", 0.6369, 0.9052, 0.7862]]}, "structure_after_r2scan": {"lattice_angstrom": [[9.567, 5.524, 0.0], [-9.567, 5.524, 0.0], [0.0, 0.0, 45.374]], "sites_fractional": [["Ga", 0.9976, 0.4997, 0.6185], ["Ga", 0.1644, 0.8341, 0.6181], ["Ga", 0.995, 0.9929, 0.6184], ["Ga", 0.161, 0.3316, 0.6177], ["Ga", 0.3331, 0.6701, 0.6203], ["Ga", 0.3296, 0.1646, 0.6186], ["Ga", 0.4899, 0.493, 0.6172], ["Ga", 0.6617, 0.8326, 0.6198], ["Ga", 0.4978, 0.0009, 0.6185], ["Ga", 0.6685, 0.332, 0.616], ["Ga", 0.8247, 0.6635, 0.6177], ["Ga", 0.8287, 0.1599, 0.6198], ["N", 0.1649, 0.6664, 0.605], ["N", 0.3307, 0.0004, 0.6043], ["N", 0.1621, 0.1634, 0.6048], ["N", 0.3266, 0.5005, 0.6042], ["N", 0.4983, 0.8345, 0.6046], ["N", 0.4977, 0.3302, 0.6039], ["N", 0.657, 0.6639, 0.6045], ["N", 0.8298, 0.9952, 0.6046], ["N", 0.6667, 0.1634, 0.6037], ["N", 0.8337, 0.5013, 0.6036], ["N", 0.9951, 0.8279, 0.6038], ["N", 0.994, 0.3306, 0.605], ["Ga", 0.1668, 0.6666, 0.5617], ["Ga", 0.3333, 0.0003, 0.5613], ["Ga", 0.1661, 0.166, 0.5614], ["Ga", 0.3323, 0.5008, 0.5613], ["Ga", 0.4999, 0.8334, 0.5617], ["Ga", 0.4996, 0.3328, 0.561], ["Ga", 0.6654, 0.6669, 0.5614], ["Ga", 0.8326, 0.9993, 0.5616], ["Ga", 0.667, 0.1656, 0.5611], ["Ga", 0.8342, 0.5008, 0.5609], ["Ga", 0.9995, 0.8326, 0.5611], ["Ga", 0.9987, 0.3328, 0.5616], ["N", 0.0, 0.5, 0.547], ["N", 0.1667, 0.8333, 0.547], ["N", 0.0, 0.0, 0.547], ["N", 0.1667, 0.3333, 0.547], ["N", 0.3333, 0.6667, 0.547], ["N", 0.3333, 0.1667, 0.547], ["N", 0.5, 0.5, 0.547], ["N", 0.6667, 0.8333, 0.547], ["N", 0.5, 0.0, 0.547], ["N", 0.6667, 0.3333, 0.547], ["N", 0.8333, 0.6667, 0.547], ["N", 0.8333, 0.1667, 0.547], ["Ga", 0.0, 0.5, 0.5039], ["Ga", 0.1667, 0.8333, 0.5039], ["Ga", 0.0, 0.0, 0.5039], ["Ga", 0.1667, 0.3333, 0.5039], ["Ga", 0.3333, 0.6667, 0.5039], ["Ga", 0.3333, 0.1667, 0.5039], ["Ga", 0.5, 0.5, 0.5039], ["Ga", 0.6667, 0.8333, 0.5039], ["Ga", 0.5, 0.0, 0.5039], ["Ga", 0.6667, 0.3333, 0.5039], ["Ga", 0.8333, 0.6667, 0.5039], ["Ga", 0.8333, 0.1667, 0.5039], ["N", 0.1667, 0.6667, 0.4898], ["N", 0.3333, 1.0, 0.4898], ["N", 0.1667, 0.1667, 0.4898], ["N", 0.3333, 0.5, 0.4898], ["N", 0.5, 0.8333, 0.4898], ["N", 0.5, 0.3333, 0.4898], ["N", 0.6667, 0.6667, 0.4898], ["N", 0.8333, 1.0, 0.4898], ["N", 0.6667, 0.1667, 0.4898], ["N", 0.8333, 0.5, 0.4898], ["N", 0.0, 0.8333, 0.4898], ["N", 1.0, 0.3333, 0.4898], ["Ga", 0.1667, 0.6667, 0.4466], ["Ga", 0.3333, 1.0, 0.4466], ["Ga", 0.1667, 0.1667, 0.4466], ["Ga", 0.3333, 0.5, 0.4466], ["Ga", 0.5, 0.8333, 0.4466], ["Ga", 0.5, 0.3333, 0.4466], ["Ga", 0.6667, 0.6667, 0.4466], ["Ga", 0.8333, 1.0, 0.4466], ["Ga", 0.6667, 0.1667, 0.4466], ["Ga", 0.8333, 0.5, 0.4466], ["Ga", 0.0, 0.8333, 0.4466], ["Ga", 1.0, 0.3333, 0.4466], ["N", 0.0, 0.5, 0.4325], ["N", 0.1667, 0.8333, 0.4325], ["N", 0.0, 0.0, 0.4325], ["N", 0.1667, 0.3333, 0.4325], ["N", 0.3333, 0.6667, 0.4325], ["N", 0.3333, 0.1667, 0.4325], ["N", 0.5, 0.5, 0.4325], ["N", 0.6667, 0.8333, 0.4325], ["N", 0.5, 0.0, 0.4325], ["N", 0.6667, 0.3333, 0.4325], ["N", 0.8333, 0.6667, 0.4325], ["N", 0.8333, 0.1667, 0.4325], ["Ga", 0.0, 0.5, 0.3894], ["Ga", 0.1667, 0.8333, 0.3894], ["Ga", 0.0, 0.0, 0.3894], ["Ga", 0.1667, 0.3333, 0.3894], ["Ga", 0.3333, 0.6667, 0.3894], ["Ga", 0.3333, 0.1667, 0.3894], ["Ga", 0.5, 0.5, 0.3894], ["Ga", 0.6667, 0.8333, 0.3894], ["Ga", 0.5, 0.0, 0.3894], ["Ga", 0.6667, 0.3333, 0.3894], ["Ga", 0.8333, 0.6667, 0.3894], ["Ga", 0.8333, 0.1667, 0.3894], ["N", 0.1667, 0.6667, 0.3753], ["N", 0.3333, 1.0, 0.3753], ["N", 0.1667, 0.1667, 0.3753], ["N", 0.3333, 0.5, 0.3753], ["N", 0.5, 0.8333, 0.3753], ["N", 0.5, 0.3333, 0.3753], ["N", 0.6667, 0.6667, 0.3753], ["N", 0.8333, 1.0, 0.3753], ["N", 0.6667, 0.1667, 0.3753], ["N", 0.8333, 0.5, 0.3753], ["N", 0.0, 0.8333, 0.3753], ["N", 1.0, 0.3333, 0.3753], ["H", 0.3333, 1.0, 0.3528], ["H", 0.1667, 0.1667, 0.3528], ["H", 0.3333, 0.5, 0.3528], ["H", 0.5, 0.8333, 0.3528], ["H", 0.6667, 0.6667, 0.3528], ["H", 0.6667, 0.1667, 0.3528], ["H", 0.8333, 0.5, 0.3528], ["H", 0.0, 0.8333, 0.3528], ["H", 1.0, 0.3333, 0.3528], ["Ga", 0.0029, 0.4987, 0.0006], ["Ga", 0.1712, 0.8289, 0.0017], ["Ga", 0.0038, 0.0097, 0.0003], ["Ga", 0.1781, 0.3422, 0.9982], ["Ga", 0.3377, 0.6699, 0.0012], ["Ga", 0.3345, 0.1666, 0.9985], ["Ga", 0.5024, 0.4996, 0.999], ["Ga", 0.6681, 0.8325, 0.9987], ["Ga", 0.503, 0.0036, 0.9982], ["Ga", 0.6654, 0.3333, 0.9976], ["Ga", 0.8388, 0.6713, 0.0083], ["Ga", 0.8381, 0.1682, 0.9976], ["N", 0.1673, 0.6633, 0.0157], ["N", 0.3353, 0.9997, 0.0139], ["N", 0.1736, 0.1738, 0.0143], ["N", 0.3412, 0.5053, 0.0145], ["N", 0.5037, 0.8379, 0.0139], ["N", 0.5015, 0.3328, 0.0133], ["N", 0.6694, 0.6673, 0.0146], ["N", 0.8337, 0.0009, 0.0137], ["N", 0.6723, 0.1713, 0.0129], ["N", 0.8347, 0.5001, 0.0136], ["N", 0.0065, 0.8399, 0.0141], ["N", 0.0048, 0.3332, 0.0133], ["Ga", 0.167, 0.6659, 0.0579], ["Ga", 0.3349, 0.001, 0.0568], ["Ga", 0.1688, 0.1689, 0.0567], ["Ga", 0.3337, 0.5001, 0.057], ["Ga", 0.5005, 0.8347, 0.0567], ["Ga", 0.4998, 0.3328, 0.0564], ["Ga", 0.6644, 0.6668, 0.0579], ["Ga", 0.8329, 0.0006, 0.0566], ["Ga", 0.6677, 0.167, 0.056], ["Ga", 0.8329, 0.4972, 0.0577], ["Ga", 0.003, 0.8368, 0.058], ["Ga", 0.0008, 0.3321, 0.0564], ["N", 0.0, 0.5, 0.0713], ["N", 0.1667, 0.8333, 0.0713], ["N", 0.0, 0.0, 0.0713], ["N", 0.1667, 0.3333, 0.0713], ["N", 0.3333, 0.6667, 0.0713], ["N", 0.3333, 0.1667, 0.0713], ["N", 0.5, 0.5, 0.0713], ["N", 0.6667, 0.8333, 0.0713], ["N", 0.5, 0.0, 0.0713], ["N", 0.6667, 0.3333, 0.0713], ["N", 0.8333, 0.6667, 0.0713], ["N", 0.8333, 0.1667, 0.0713], ["Ga", 0.0, 0.5, 0.1145], ["Ga", 0.1667, 0.8333, 0.1145], ["Ga", 0.0, 0.0, 0.1145], ["Ga", 0.1667, 0.3333, 0.1145], ["Ga", 0.3333, 0.6667, 0.1145], ["Ga", 0.3333, 0.1667, 0.1145], ["Ga", 0.5, 0.5, 0.1145], ["Ga", 0.6667, 0.8333, 0.1145], ["Ga", 0.5, 0.0, 0.1145], ["Ga", 0.6667, 0.3333, 0.1145], ["Ga", 0.8333, 0.6667, 0.1145], ["Ga", 0.8333, 0.1667, 0.1145], ["N", 0.1667, 0.6667, 0.1286], ["N", 0.3333, 1.0, 0.1286], ["N", 0.1667, 0.1667, 0.1286], ["N", 0.3333, 0.5, 0.1286], ["N", 0.5, 0.8333, 0.1286], ["N", 0.5, 0.3333, 0.1286], ["N", 0.6667, 0.6667, 0.1286], ["N", 0.8333, 1.0, 0.1286], ["N", 0.6667, 0.1667, 0.1286], ["N", 0.8333, 0.5, 0.1286], ["N", 0.0, 0.8333, 0.1286], ["N", 1.0, 0.3333, 0.1286], ["Ga", 0.1667, 0.6667, 0.1717], ["Ga", 0.3333, 1.0, 0.1717], ["Ga", 0.1667, 0.1667, 0.1717], ["Ga", 0.3333, 0.5, 0.1717], ["Ga", 0.5, 0.8333, 0.1717], ["Ga", 0.5, 0.3333, 0.1717], ["Ga", 0.6667, 0.6667, 0.1717], ["Ga", 0.8333, 1.0, 0.1717], ["Ga", 0.6667, 0.1667, 0.1717], ["Ga", 0.8333, 0.5, 0.1717], ["Ga", 0.0, 0.8333, 0.1717], ["Ga", 1.0, 0.3333, 0.1717], ["N", 0.0, 0.5, 0.1858], ["N", 0.1667, 0.8333, 0.1858], ["N", 0.0, 0.0, 0.1858], ["N", 0.1667, 0.3333, 0.1858], ["N", 0.3333, 0.6667, 0.1858], ["N", 0.3333, 0.1667, 0.1858], ["N", 0.5, 0.5, 0.1858], ["N", 0.6667, 0.8333, 0.1858], ["N", 0.5, 0.0, 0.1858], ["N", 0.6667, 0.3333, 0.1858], ["N", 0.8333, 0.6667, 0.1858], ["N", 0.8333, 0.1667, 0.1858], ["Ga", 0.0, 0.5, 0.229], ["Ga", 0.1667, 0.8333, 0.229], ["Ga", 0.0, 0.0, 0.229], ["Ga", 0.1667, 0.3333, 0.229], ["Ga", 0.3333, 0.6667, 0.229], ["Ga", 0.3333, 0.1667, 0.229], ["Ga", 0.5, 0.5, 0.229], ["Ga", 0.6667, 0.8333, 0.229], ["Ga", 0.5, 0.0, 0.229], ["Ga", 0.6667, 0.3333, 0.229], ["Ga", 0.8333, 0.6667, 0.229], ["Ga", 0.8333, 0.1667, 0.229], ["N", 0.1667, 0.6667, 0.2431], ["N", 0.3333, 1.0, 0.2431], ["N", 0.1667, 0.1667, 0.2431], ["N", 0.3333, 0.5, 0.2431], ["N", 0.5, 0.8333, 0.2431], ["N", 0.5, 0.3333, 0.2431], ["N", 0.6667, 0.6667, 0.2431], ["N", 0.8333, 1.0, 0.2431], ["N", 0.6667, 0.1667, 0.2431], ["N", 0.8333, 0.5, 0.2431], ["N", 0.0, 0.8333, 0.2431], ["N", 1.0, 0.3333, 0.2431], ["H", 0.3333, 1.0, 0.2655], ["H", 0.1667, 0.1667, 0.2655], ["H", 0.3333, 0.5, 0.2655], ["H", 0.5, 0.8333, 0.2655], ["H", 0.6667, 0.6667, 0.2655], ["H", 0.6667, 0.1667, 0.2655], ["H", 0.8333, 0.5, 0.2655], ["H", 0.0, 0.8333, 0.2655], ["H", 1.0, 0.3333, 0.2655], ["O", 0.59, 0.5559, 0.7593], ["Lu", 0.8422, 0.974, 0.6899], ["O", 0.773, 0.4806, 0.8219], ["O", 0.0981, 0.064, 0.9035], ["O", 0.4008, 0.1296, 0.8202], ["O", 0.1649, 0.5517, 0.7999], ["O", 0.9101, 0.3745, 0.7755], ["O", 0.998, 0.4982, 0.6606], ["O", 0.8341, 0.3363, 0.7145], ["O", 0.0504, 0.9606, 0.7139], ["O", 0.0752, 0.7227, 0.7709], ["O", 0.0317, 0.5806, 0.8539], ["O", 0.3196, 0.8213, 0.7181], ["Lu", 0.4994, 0.175, 0.9279], ["Lu", 0.6026, 0.2822, 0.8074], ["Lu", 0.401, 0.5754, 0.931], ["O", 0.4682, 0.6497, 0.7146], ["O", 0.6521, 0.8297, 0.6616], ["Lu", 0.2965, 0.2447, 0.8057], ["O", 0.3338, 0.1839, 0.6602], ["O", 0.521, 0.5138, 0.9592], ["Lu", 0.7123, 0.5946, 0.9338], ["O", 0.8019, 0.9683, 0.8979], ["O", 0.3327, 0.1414, 0.9583], ["Lu", 0.1099, 0.1441, 0.7408], ["Lu", 0.2819, 0.0725, 0.8681], ["Lu", 0.6114, 0.6336, 0.6826], ["Lu", 0.1893, 0.9094, 0.8045], ["O", 0.7871, 0.6406, 0.6574], ["O", 0.2845, 0.8905, 0.8452], ["O", 0.6061, 0.4293, 0.7046], ["Lu", 0.0402, 0.3132, 0.7993], ["Al", 0.8142, 0.9541, 0.7948], ["O", 0.9251, 0.1111, 0.7766], ["Al", 0.9341, 0.4603, 0.7419], ["O", 0.2133, 0.3211, 0.7715], ["O", 0.942, 0.8286, 0.8736], ["Lu", 0.5027, 0.9292, 0.815], ["O", 0.2241, 0.0672, 0.7699], ["Lu", 0.6931, 0.6105, 0.8057], ["O", 0.8522, 0.1728, 0.9564], ["Lu", 0.8064, 0.1423, 0.8722], ["O", 0.5837, 0.6098, 0.902], ["Al", 0.9249, 0.9123, 0.9044], ["O", 0.1022, 0.5313, 0.7255], ["O", 0.5013, 0.0212, 0.6587], ["Lu", 0.9881, 0.3152, 0.6846], ["Lu", 0.4248, 0.0701, 0.7554], ["O", 0.6797, 0.1658, 0.9071], ["Lu", 0.9381, 0.7701, 0.742], ["O", 0.4955, 0.8009, 0.9049], ["Lu", 0.46, 0.4525, 0.8673], ["Lu", 0.818, 0.5012, 0.6839], ["O", 0.9495, 0.1624, 0.7173], ["Lu", 0.5192, 0.198, 0.6813], ["O", 0.5524, 0.1069, 0.7189], ["O", 0.277, 0.3007, 0.7119], ["O", 0.4261, 0.7099, 0.8385], ["O", 0.177, 0.6325, 0.908], ["Al", 0.3042, 0.3188, 0.6735], ["O", 0.7933, 0.4949, 0.9048], ["O", 0.8339, 0.9438, 0.8328], ["O", 0.3473, 0.8851, 0.7818], ["Lu", 0.6254, 0.7712, 0.749], ["Lu", 0.1548, 0.9638, 0.9394], ["O", 0.5006, 0.412, 0.8172], ["Al", 0.0456, 0.8692, 0.6805], ["O", 0.3397, 0.702, 0.6602], ["O", 0.9054, 0.7909, 0.9311], ["O", 0.9915, 0.7066, 0.7003], ["O", 0.9622, 0.7631, 0.8197], ["O", 0.4009, 0.6312, 0.7756], ["Lu", 0.7529, 0.1438, 0.7441], ["O", 0.6738, 0.9494, 0.7211], ["O", 0.1598, 0.3242, 0.6589], ["Lu", 0.1702, 0.6812, 0.6859], ["O", 0.5198, 0.0251, 0.958], ["Lu", 0.8607, 0.6079, 0.8658], ["O", 0.1627, 0.8438, 0.6588], ["O", 0.2569, 0.4075, 0.8301], ["O", 0.6682, 0.643, 0.849], ["O", 0.1319, 0.0517, 0.832], ["Lu", 0.4978, 0.8754, 0.69], ["Al", 0.1605, 0.65, 0.946], ["Lu", 0.6256, 0.798, 0.8687], ["O", 0.9744, 0.3036, 0.902], ["O", 0.7689, 0.7655, 0.7147], ["Al", 0.965, 0.9042, 0.8392], ["O", 0.2952, 0.4537, 0.8923], ["Al", 0.3279, 0.5763, 0.8123], ["O", 0.9788, 0.9532, 0.6583], ["Lu", 0.8417, 0.3551, 0.9301], ["O", 0.3162, 0.977, 0.906], ["O", 0.8456, 0.1432, 0.6601], ["Lu", 0.3783, 0.4716, 0.7433], ["Lu", 0.3269, 0.8085, 0.8839], ["O", 0.441, 0.2648, 0.8847], ["O", 0.5297, 0.296, 0.7636], ["O", 0.3146, 0.6658, 0.9611], ["Lu", 0.25, 0.6955, 0.7572], ["O", 0.6148, 0.9888, 0.8543], ["O", 0.0047, 0.5062, 0.9597], ["Lu", 0.1154, 0.4506, 0.8713], ["O", 0.2061, 0.3696, 0.9581], ["O", 0.6562, 0.8151, 0.9592], ["Al", 0.6389, 0.4434, 0.7424], ["O", 0.0317, 0.0415, 0.9611], ["Lu", 0.0558, 0.2095, 0.9335], ["Lu", 0.9858, 0.5726, 0.8079], ["O", 0.823, 0.5351, 0.746], ["O", 0.1563, 0.7959, 0.9613], ["O", 0.611, 0.1196, 0.7827], ["O", 0.8188, 0.8127, 0.7762], ["O", 0.6703, 0.349, 0.9567], ["O", 0.9521, 0.2882, 0.8412], ["Lu", 0.65, 0.9692, 0.9341], ["O", 0.4505, 0.467, 0.6576], ["O", 0.6886, 0.331, 0.6559], ["O", 0.6397, 0.8955, 0.7873]]}, "definitions": "The barrier for holes is the channel's valence edge less the insulator's, and that for electrons is the insulator's conduction edge less the channel's. By our own rule, the glass's valence edge passes over one filled level for every 20 anions, which in oxides usually puts it 0.2 to 0.7 eV under the highest, and with nitrogen can put it further. Its conduction edge passes over up to as many empty levels that are spread over fewer than ten atoms.", "run_times": ["r²SCAN and HSE06 on the channel's crystal (4 atoms): 11 s on 16 vCPUs (Intel Xeon).", "melt, quench and vibrations of the glass with PET-MAD, 6 runs (100 atoms): 1,781 to 4,640 s each on 4 vCPUs (AMD EPYC).", "r²SCAN relaxation of the glass in the DFT code, 6 runs (100 atoms): 194 to 373 s each on 16 vCPUs (Intel Xeon).", "levels of the glass in the DFT code, once with HSE06 and twice with dielectric-dependent PBE0, 6 runs (100 atoms): 398 to 687 s each on 16 vCPUs (AMD EPYC, Intel Xeon).", "melt and quench of the insulator on the channel with PET-MAD, 10 runs (287 atoms): 598 to 5,746 s each on 16 vCPUs (AMD EPYC, Intel Xeon).", "r²SCAN relaxation of the stack in the DFT code, 10 runs (377 atoms): 467 to 1,659 s each on 16 vCPUs (AMD EPYC, Intel Xeon)."]}